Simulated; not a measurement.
{"formula": "Ca[B(OH)4]2", "space_group": "P-1", "property": "electronic permittivity and Born charges", "method": {"name": "HSE06 perturbation theory, with the ions held, on the structure from r²SCAN+rVV10", "program": "dft", "known_error": "In our tests of HSE06 on 19 crystals without moments, the electronic permittivity was typically 2% from the measured one, and at worst 35% too low, but no tested crystal was molecular or hydrogen-bonded."}, "notes": ["The indices and the reflectance, at normal incidence, hold well below the gap and above the vibrations, and the polarisability is by Clausius and Mossotti's relation. A single permittivity is a mean over directions, and the single index and the reflectance follow from the mean electronic permittivity. The principal indices are listed lowest first, and the birefringence is their spread.", "Tensors have x along a and y in the plane of a and b, and a Born tensor is that of the atom at its site's listed position, with a row for each direction of the field. An element's sites are numbered in the structure's order.", "The structure's stability wasn't tested in HSE06.", "The remaining notes are on the crystal's structure and ground state.", "The gap in r²SCAN+rVV10 is typically 20 to 30% too narrow, by our tests."], "structure": {"cell": {"a": 5.599, "b": 7.79, "c": 7.701, "alpha": 64.79, "beta": 71.62, "gamma": 71.89}, "sites": [["Ca", "2i", 0.1733, 0.2408, 0.3069], ["H", "2i", -0.0681, 0.869, 1.0111], ["H", "2i", 0.1359, 0.7931, 0.2905], ["H", "2i", 0.1235, 0.3789, 0.7049], ["H", "2i", 0.3446, 0.4522, 0.4564], ["H", "2i", 0.195, 0.5909, 0.9647], ["H", "2i", 0.3647, 0.801, 0.578], ["H", "2i", 0.4449, 0.0635, 0.7891], ["H", "2i", 0.4347, 0.821, 0.0519], ["B", "2i", 0.1723, 0.9752, 0.7368], ["B", "2i", 0.3933, 0.4425, 0.7871], ["O", "2i", 0.0071, 0.1477, 0.1138], ["O", "2i", 0.0537, 0.1833, 0.6773], ["O", "2i", 0.1897, 0.4934, 0.6744], ["O", "2i", 0.2297, 0.9193, 0.5655], ["O", "2i", 0.2835, 0.4588, 0.9772], ["O", "2i", 0.4036, 0.9412, 0.8084], ["O", "2i", 0.4304, 0.42, 0.3378], ["O", "2i", 0.467, 0.7582, 0.1858]], "relaxed_in": "r²SCAN+rVV10", "starting_structure": "a calculated one from the Materials Project"}, "values": {"electronic_permittivity": 2.49, "refractive_index": 1.58, "principal_refractive_indices": [1.564, 1.577, 1.595], "birefringence": 0.031, "reflectance_below_the_gap": 0.05, "electronic_polarisability_Å3_per_formula_unit": 11.2, "electronic_permittivity_tensor": [[2.45, 0, 0], [0, 2.54, 0.01], [0, 0.01, 2.49]], "born_charges_e": [{"site": "Ca", "mean": 2.4, "tensor": [[2.44, 0.02, 0.04], [0.02, 2.29, -0.07], [0.01, -0.1, 2.47]]}, {"site": "H1", "mean": 0.46, "tensor": [[0.42, -0.03, 0], [-0.03, 0.42, 0.05], [-0.01, 0.03, 0.54]]}, {"site": "H2", "mean": 0.64, "tensor": [[0.99, -0.3, -0.23], [-0.35, 0.47, 0.11], [-0.2, 0.1, 0.44]]}, {"site": "H3", "mean": 0.58, "tensor": [[0.57, 0.32, -0.01], [0.32, 0.82, 0.05], [-0.01, 0.02, 0.37]]}, {"site": "H4", "mean": 0.61, "tensor": [[0.34, -0.07, -0.1], [-0.07, 0.52, 0.33], [-0.11, 0.36, 0.98]]}, {"site": "H5", "mean": 0.53, "tensor": [[0.48, -0.09, 0.01], [-0.13, 0.77, -0.06], [0.01, -0.08, 0.35]]}, {"site": "H6", "mean": 0.62, "tensor": [[0.49, -0.26, 0.03], [-0.34, 1.01, -0.14], [0.04, -0.12, 0.36]]}, {"site": "H7", "mean": 0.65, "tensor": [[0.63, 0.44, 0], [0.42, 0.96, 0.05], [0, 0.06, 0.36]]}, {"site": "H8", "mean": 0.61, "tensor": [[0.44, -0.08, 0.27], [-0.08, 0.36, -0.15], [0.23, -0.14, 1.01]]}, {"site": "B1", "mean": 2.2, "tensor": [[2.26, 0.06, 0.04], [0.1, 2.24, 0.04], [0.06, 0.05, 2.09]]}, {"site": "B2", "mean": 2.25, "tensor": [[2.15, -0.04, -0.02], [0.12, 2.26, -0.07], [0.01, -0.11, 2.33]]}, {"site": "O1", "mean": -1.32, "tensor": [[-1.31, -0.14, 0.22], [-0.12, -1.28, 0.19], [0.25, 0.16, -1.38]]}, {"site": "O2", "mean": -1.49, "tensor": [[-1.36, 0.14, -0.04], [0.19, -1.83, 0.07], [-0.01, 0.08, -1.28]]}, {"site": "O3", "mean": -1.47, "tensor": [[-1.65, 0.02, -0.23], [-0.05, -1.37, -0.2], [-0.27, -0.2, -1.4]]}, {"site": "O4", "mean": -1.44, "tensor": [[-1.17, 0, -0.03], [0.07, -1.67, -0.21], [-0.08, -0.15, -1.48]]}, {"site": "O5", "mean": -1.33, "tensor": [[-0.97, 0.08, 0.09], [0.05, -1.29, -0.27], [0.08, -0.2, -1.73]]}, {"site": "O6", "mean": -1.51, "tensor": [[-1.89, -0.07, -0.29], [-0.1, -1.3, -0.05], [-0.28, -0.07, -1.32]]}, {"site": "O7", "mean": -1.49, "tensor": [[-1.47, -0.15, 0.29], [-0.19, -1.52, 0.21], [0.33, 0.07, -1.48]]}, {"site": "O8", "mean": -1.49, "tensor": [[-1.39, 0.17, -0.06], [0.16, -1.86, 0.13], [-0.06, 0.24, -1.21]]}]}, "measured": ["Measured: refractive index 1.572 (frolovite, at 589 nm)."], "ground_state": {"method": "r²SCAN+rVV10", "program": "dft", "energy_above_hull_meV_per_atom": 4, "magnetic_order": "none"}, "notes_on_the_results": {"notes": ["Light that passes straight through the layers has indices of 1.564 and 1.580, which differ by 0.016."]}, "run_times": {"this_property": ["HSE06 single point (38 atoms, 12 k-points): 15 s on 16 vCPUs (Intel Xeon).", "HSE06 DFPT permittivity and Born charges with their ground state (38 atoms, 12 k-points, further k-points of its own for the field's response): 1.9 min on 16 vCPUs (Intel Xeon).", "Together these used 35 vCPU-minutes."]}}